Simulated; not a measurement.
{"property": "formation energy and charge levels of a defect in a 2D semiconductor or insulator", "host": "monolayer phosphorene (black phosphorus)", "formula": "P", "defect": "an adatom of Ge", "symbol": "Ge_ad", "series": ["Adatoms on monolayer phosphorene, with what is put in changing", "Monolayers with Ge as an adatom, with the host changing"], "method": "Plane-wave PAW DFT in our DFT code, on a free-standing monolayer that repeats only in its plane, with no symmetry and no vibrations. r²SCAN+rVV10 made 98 rough relaxations in a cell of 48 sites at one k-point, from different sites, remade bonds, random moves and net spins, and from the lowest neutral shapes among 120 relaxations in a learned potential. The search had no starts from the learned potential PET-MAD. In 3,051 other cases its starts gave a neutral form over 0.1 eV (4% of a typical gap) below the other first starts' in 1.0%, and such a form of another defect in 2.4%. That test covered only neutral states. r²SCAN+rVV10 relaxed the lowest few at each charge in the main cell of 144 sites at Γ, and HSE06, which has no dispersion here, relaxed the lowest few of those, and each charge's shape at the next. r²SCAN+rVV10 also tried HSE06's lowest. rev-vdW-DF2 relaxed only r²SCAN+rVV10's lowest, or failing that HSE06's. Each of these three functionals has its own lattice, which is held. Forces were brought under 0.025 eV/Å. The charges from −2 to +2 were tried. The screened hybrid is a single point on HSE06's structure. It is r²SCAN with a share of exact exchange that follows the sheet's calculated screening, from 7% at short range to 100% at long range. Spin–orbit coupling is only in the values that name it, which are single points with any moment along the normal. Each listed charge's lowest state in the main cell was tested by our DFT code's search for lower electronic states. A charged cell is corrected to a lone defect by our own form of the dielectric-slab correction (after Komsa and others, Phys. Rev. X 4, 031044), with r²SCAN+rVV10's static polarisabilities and the far atoms' potentials.", "lab_check_and_known_error": "This kind missed its lab check for levels, sites and ionisation energies, and passed it for the type of doping. The levels were measured by tunnelling in Mo and W dichalcogenides on substrates, while these sheets are free, and are themselves uncertain by 0.1 to 0.35 eV. With spin–orbit shifts added, HSE06's one-electron levels missed 21 measured depths by 0.30 eV on average (14% of the gap, against a mark of 10%), mostly by being shallower, and ordered 87% of clearly different pairs rightly. Its charge transition levels missed 12 by 0.29 eV (15%), the screened hybrid's by 0.27 (14%), and both ordered only 55% rightly. HSE06 had the measured type of doping in 24 of 26 cases, and the site, shape or spin in 10 of 14, some of them measured on thicker crystals, and two hosts' ionisation energies missed by 3% on average. Before doubtful measurements were set aside those were 25 of 29, 10 of 15 and, for three hosts, 6%. No formation energy was checked against a measurement. In r²SCAN+rVV10, and mostly in Mo and W dichalcogenides, a cell about twice as large moved formation energies and levels by 0.02 eV on average (under 1% of the mean energy or gap), though a shallow carrier's can move by 0.2. In that functional VASP repeated 49 formation energies to 0.02 eV on average (0.7% of their mean size), and 99 levels to under 0.01 eV (0.3% of the gap). In 59 cases from across this kind, a search with three times the starts found an HSE06 state that was over 0.1 eV lower (4% of a typical gap) at 10 of 195 charges, by up to 0.85 eV, though at none in a Mo or W dichalcogenide.", "definitions": "A defect counts as named while its guests stay near their sites and no other atom leaves its own by most of a bond. Other defects of the same atoms, such as swaps, weren't searched in full. Charge transition levels are thermodynamic, between the lowest shapes and spins found at each charge, and include the weakly screened energy of charging a sheet in vacuum. Of the band gaps, only the screened hybrid's and G₀W₀'s have that energy too, so a level just beyond another method's edge (a negative depth) can be inside a free sheet's gap. The screened hybrid's depths can be a few tenths of an eV too large, as its gap is mostly wider than G₀W₀'s and lacks spin–orbit coupling. A substrate or a dielectric would narrow the gap, and make donors and acceptors shallower. A carrier spreads over the cell if its mean weight on the outer half of the atoms is over 60% of that on all. A charge that is only such a carrier isn't counted, and a method that doesn't hold a charge has no value for its levels. A defect that is positive at mid-gap acts as a donor, and one that is negative as an acceptor, while a neutral one may still be a deep trap. There two charges are given where a level lies within 0.1 eV, and a neutral defect's spread carrier counts as given up. The screening length is 2π times the in-plane polarisability. One-electron levels are Kohn–Sham eigenvalues above that method's valence band, aligned by the far atoms with no charge correction. They're among the ten bands on either side of the last filled one, less those that spread over the cell. Without spin or spin–orbit coupling each holds two electrons. HSE06's solid reservoirs have r²SCAN+rVV10's cells, which are scaled to its own minimum unless they hold layers, chains or molecules. In a limit that is rich in one of the host's elements, the monolayer sets the other's, and no further compound is considered. A method in which the monolayer is unstable against its elements has no such limits. Heights count from the bent sheet, and nearest atoms are in Å from the defect's middle, with z along the normal. Moments are Hirshfeld's. A small v is a vacancy.", "notes": ["In r²SCAN+rVV10 the level to the charge +2 lies well inside the valence band, and isn't listed.", "At the charge -2, r²SCAN+rVV10 didn't hold a further electron at the defect."], "host_values": {"lattice_constants_Å": {"HSE06": [3.284, 4.583], "r²SCAN+rVV10": [3.288, 4.587], "rev-vdW-DF2": [3.309, 4.541]}, "bonds_in_HSE06_Å": {"P–P": [2.2, 2.23]}, "band_gap_eV": {"HSE06": 1.6, "screened hybrid": 2.15, "r²SCAN+rVV10": 1.03, "rev-vdW-DF2": 0.78, "r²SCAN+rVV10 with spin–orbit coupling": 1.03, "G₀W₀ from r²SCAN, on HSE06's structure": 2.18}, "valence_band_from_the_vacuum_eV": {"HSE06": -5.46, "screened hybrid": -5.76, "r²SCAN+rVV10": -5.2, "rev-vdW-DF2": -5.16, "r²SCAN+rVV10 with spin–orbit coupling": -5.2}, "static_screening_length_in_r²SCAN+rVV10_Å": 32.4}, "formation_energy_when_neutral_eV": {"caution": "Some of these results are doubtful; see the notes after them.", "from diamond-structure Ge": {"HSE06": 1.57, "r²SCAN+rVV10": 1.66, "rev-vdW-DF2": 1.35}, "notes_on_the_results": {"caution": ["In HSE06 the neutral adatom has moved one of the sheet's atoms 1.2 Å off its site, so this isn't a plain adatom's value."]}}, "energy_released_as_the_free_neutral_atom_joins_the_sheet_eV": {"HSE06": 2.15, "r²SCAN+rVV10": 2.4, "rev-vdW-DF2": 2.48}, "charge_with_the_Fermi_level_at_mid_gap": {"HSE06": "0", "screened hybrid": "0", "r²SCAN+rVV10": "0", "rev-vdW-DF2": "0"}, "charges_stable_within_the_gap": {"HSE06": [1, 0], "screened hybrid": [1, 0]}, "charge_transition_levels": [{"transition": "(+1/0)", "caution": "Some of these results are doubtful; see the notes after them.", "from_the_vacuum_eV": {"HSE06": -5.17, "screened hybrid": -5.1, "r²SCAN+rVV10": -5.07, "rev-vdW-DF2": -5.16, "r²SCAN+rVV10 with spin–orbit coupling": -5.07}, "above_the_valence_band_eV": {"HSE06": 0.29, "screened hybrid": 0.66, "r²SCAN+rVV10": 0.13, "rev-vdW-DF2": 0.0, "r²SCAN+rVV10 with spin–orbit coupling": 0.13}, "below_the_conduction_band_eV": {"HSE06": 1.3, "screened hybrid": 1.49, "r²SCAN+rVV10": 0.91, "rev-vdW-DF2": 0.78, "r²SCAN+rVV10 with spin–orbit coupling": 0.91}, "notes_on_the_results": {"caution": ["In HSE06 the neutral adatom has moved one of the sheet's atoms 1.2 Å off its site, so this level may join two forms."]}}, {"transition": "(0/-1)", "caution": "Some of these results are doubtful; see the notes after them.", "from_the_vacuum_eV": {"HSE06": -3.4, "screened hybrid": -3.53}, "above_the_valence_band_eV": {"HSE06": 2.06, "screened hybrid": 2.23}, "below_the_conduction_band_eV": {"HSE06": -0.47, "screened hybrid": -0.08}, "notes_on_the_results": {"caution": ["In HSE06 the neutral adatom has moved one of the sheet's atoms 1.2 Å off its site, so this level may join two forms."]}}], "agreement_of_the_methods": "HSE06, r²SCAN+rVV10 and rev-vdW-DF2 agree on the sign of the formation energy from the elements, and span 0.31 eV, or 19% of the largest. HSE06, screened hybrid, r²SCAN+rVV10 and rev-vdW-DF2 agree on its charge at mid-gap. From the vacuum, the 4 functionals' (+1/0) levels span 0.10 eV, or 6% of HSE06's gap. From the vacuum, the 2 functionals' (0/-1) levels span 0.13 eV, or 8% of HSE06's gap.", "states": [{"charge": 1, "method": "HSE06", "net_spin_μB": 1, "structure": "One Ge lies 1.64 Å beyond the sheet's outer plane of atoms, bridging two atoms, with 2 P at 2.45 Å. The sheet bends by 0.2 Å across the cell.", "largest_moments_μB": ["Ge 0.51", "P 0.06", "P 0.06"], "Bader_charges_e": ["Ge +0.50"], "one_electron_levels_in_the_gap_eV": {"HSE06": ["0.01: up, filled, 69% on P, 31% on Ge", "1.37: up, empty, 93% on P, 7% on Ge", "1.08: down, empty, 71% on P, 29% on Ge", "1.41: down, empty, 95% on P, 5% on Ge"], "r²SCAN+rVV10 with spin–orbit coupling": ["0.64: empty", "0.89 (×2): empty", "1.03: empty"]}, "charge_correction_eV": 0.63, "nearest_atoms": ["Ge 0.00 0.00 2.53", "P 0.71 -1.53 0.76", "P -0.72 1.55 0.78", "P 2.47 1.55 0.92", "P -2.48 -1.54 0.91"]}, {"charge": 0, "method": "HSE06", "net_spin_μB": 0, "structure": "One P lies 0.26 Å outwards and 1.21 Å sideways from a site of P, with 3 P at 2.19, 2.25 and 2.29 Å. From it, that site's other neighbours are 1 P at 3.15 Å. One Ge lies 1.41 Å beyond the sheet's outer plane of atoms, in a hollow, with 3 P at 2.42 (×2) and 2.44 Å. Of the host's atoms, these have drawn apart: P–P from 2.20 to 3.17 Å. The sheet bends by 0.3 Å across the cell.", "Bader_charges_e": ["P +0.02", "Ge +0.58"], "one_electron_levels_in_the_gap_eV": {"HSE06": [], "r²SCAN+rVV10 with spin–orbit coupling": []}, "nearest_atoms": ["P -0.94 -1.01 1.34", "Ge 0.68 1.94 2.34", "P -0.05 -1.68 -0.66", "P 1.73 0.51 0.70", "P -1.33 1.14 1.24", "P -3.13 -1.46 1.05", "P 0.42 3.75 0.71", "P 1.71 -3.03 -0.64", "P -1.50 -4.16 1.00", "P 3.54 -0.59 1.24", "P -1.27 1.50 -0.94"], "next_states_found": [{"higher_by_eV": {"HSE06": 0.24}, "net_spin_μB": 0, "structure": "One Ge lies 1.59 Å beyond the sheet's outer plane of atoms, bridging two atoms, with 2 P at 2.37 Å. The sheet bends by 0.2 Å across the cell."}, {"higher_by_eV": {"HSE06": 0.53}, "net_spin_μB": 2, "structure": "One Ge lies 1.56 Å beyond the sheet's outer plane of atoms, with 3 P at 2.34 and 2.67 (×2) Å."}]}, {"charge": -1, "method": "HSE06", "net_spin_μB": 1, "structure": "One Ge lies 1.49 Å beyond the sheet's outer plane of atoms, in a hollow, with 3 P at 2.34 and 2.51 (×2) Å. Of the host's atoms, these have drawn apart: P–P from 2.20 to 2.69 Å.", "largest_moments_μB": ["Ge 0.20", "P 0.09", "P 0.09", "P 0.08", "P 0.07"], "Bader_charges_e": ["Ge +0.39"], "one_electron_levels_in_the_gap_eV": {"HSE06": ["0.67: up, filled, 88% on P, 12% on Ge", "1.14: up, filled, 82% on P, 18% on Ge", "0.71: down, filled, 88% on P, 12% on Ge"]}, "charge_correction_eV": 0.6, "nearest_atoms": ["Ge 0.00 0.00 2.55", "P 0.27 -1.58 0.84", "P 1.78 1.33 1.39", "P -1.26 1.59 1.05", "P 0.38 3.06 1.20"]}], "lowest_neutral_shapes_of_the_search": [{"method": "r²SCAN+rVV10, roughly, in the small cell", "above_the_lowest_eV": 0.0, "net_spin_μB": 0, "structure": "One P lies 0.27 Å outwards and 1.22 Å sideways from a site of P, with 3 P at 2.19, 2.25 and 2.31 Å. From it, that site's other neighbours are 1 P at 3.21 Å. One Ge lies 1.38 Å beyond the sheet's outer plane of atoms, in a hollow, with 3 P at 2.41 (×2) and 2.43 Å. Of the host's atoms, these have drawn apart: P–P from 2.21 to 3.19 Å. The sheet bends by 0.2 Å across the cell."}, {"method": "r²SCAN+rVV10, roughly, in the small cell", "above_the_lowest_eV": 0.07, "net_spin_μB": 0, "structure": "One Ge lies 1.57 Å beyond the sheet's outer plane of atoms, bridging two atoms, with 2 P at 2.36 Å."}, {"method": "r²SCAN+rVV10, roughly, in the small cell", "above_the_lowest_eV": 0.07, "net_spin_μB": 0, "structure": "One Ge lies 1.55 Å beyond the sheet's outer plane of atoms, bridging two atoms, with 2 P at 2.37 Å."}, {"method": "r²SCAN+rVV10, roughly, in the small cell", "above_the_lowest_eV": 0.21, "net_spin_μB": 0, "structure": "One Ge lies 1.43 Å beyond the sheet's outer plane of atoms, in a hollow, with 3 P at 2.42 and 2.45 (×2) Å."}], "run_times": ["r²SCAN+rVV10 single point in our DFT code (48 atoms): 12 s on 4 vCPUs (AMD EPYC).", "r²SCAN+rVV10 rough relaxations of the search, up to eight in turn, in our DFT code, 16 runs (49 atoms): 61 to 915 s each on 4 vCPUs (AMD EPYC 9755).", "relaxations with a learned potential, and not DFT (49 atoms): 6 s on one shared H100.", "r²SCAN+rVV10 single point in our DFT code, 4 runs (144 to 145 atoms): 32 to 145 s each on 16 vCPUs (AMD EPYC, AMD EPYC 9755, Intel Xeon 6975P-C).", "r²SCAN+rVV10 relaxation in our DFT code, 13 runs (145 atoms): 139 to 1,193 s each on 16 vCPUs (AMD EPYC 9755, Intel Xeon 6975P-C).", "HSE06 single point in our DFT code (144 atoms): 13 s on one H200.", "HSE06 relaxation in our DFT code, 7 runs (145 atoms): 15 to 29 s each on one H100.", "HSE06 search for a lower electronic state in our DFT code, 3 runs (145 atoms): 27 to 37 s each on one H100.", "r²SCAN+rVV10 search for a lower electronic state in our DFT code, 3 runs (145 atoms): 206 to 314 s each on 16 vCPUs (AMD EPYC 9755).", "screened hybrid single point in our DFT code (144 atoms): 35 s on one H200.", "screened hybrid single point with a search for a lower electronic state in our DFT code, 3 runs (145 atoms): 40 to 95 s each on one H100.", "rev-vdW-DF2 single point in our DFT code (144 atoms): 20 s on 16 vCPUs (AMD EPYC).", "rev-vdW-DF2 relaxation with a search for a lower electronic state in our DFT code, 3 runs (145 atoms): 148 to 844 s each on 16 vCPUs (AMD EPYC 9755).", "r²SCAN+rVV10 spin–orbit single point in our DFT code (144 atoms): 10 s on one H100.", "r²SCAN+rVV10 spin–orbit single point with a search for a lower electronic state in our DFT code, 2 runs (145 atoms): 18 to 26 s each on one H100."]}